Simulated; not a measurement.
{"formula": "KYbW2O8", "space_group": "C2/c", "property": "relaxed structure and ground state", "method": {"name": "r²SCAN+rVV10", "program": "dft", "spin_orbit_shift_from": {"band gap": "r²SCAN+rVV10+SOC", "formation energy": "r²SCAN+rVV10+SOC"}, "in_general": "The crystal is relaxed with density functional theory in a plane-wave PAW code, using r²SCAN+rVV10, with spin. That is r²SCAN, a meta-GGA functional, with the nonlocal rVV10 term for dispersion forces. DFT starts from a learned potential's guess (PET-MAD or PET-OMat) where that lies near the starting structure, and from the starting structure too where the guess goes far. A few collinear magnetic orders are tried wherever a moment survives, and the relaxation keeps the starting symmetry unless such an order lowers it. All this is at 0 K, for perfectly ordered crystals, without zero-point energy, spin–orbit coupling or a Hubbard U.", "caveats": ["r²SCAN binds trivalent Yb too weakly, by about 0.6 eV for each Yb atom beyond its usual error, and divalent YbCl₂ by 0.4, in our tests against measurement. It also puts Yb's filled 4f levels too high, which narrows the gap of a compound of divalent Yb or closes it."]}, "notes": ["r²SCAN binds trivalent Yb too weakly, by about 0.6 eV for each Yb atom beyond its usual error, and divalent YbCl₂ by 0.4, in our tests against measurement. It also puts Yb's filled 4f levels too high, which narrows the gap of a compound of divalent Yb or closes it."], "values": {"volume_Å3_per_atom": 12.71, "density_g_per_cm3": 7.71, "formation_energy_eV_per_atom": -2.721, "cohesive_energy_eV_per_atom": 6.28, "band_gap_eV": 1.04, "least_direct_gap_eV": 1.04, "formation_energy_with_spin_orbit_eV_per_atom": -2.722, "band_gap_with_spin_orbit_eV": 0.83, "magnetic_order": "antiferromagnetic", "net_spin_moment_μB_per_formula_unit": 0.0, "largest_atomic_spin_moment_μB": 0.96}, "structure": {"cell": {"a": 10.549, "b": 10.22, "c": 7.455, "beta": 130.61}, "sites": [["K", "4e", 0, 0.2006, 0.25], ["Yb", "4e", 0, 0.7723, 0.25], ["W", "8f", 0.1982, 0.4995, 0.7351], ["O", "8f", 0.0232, 0.3904, 0.9689], ["O", "8f", 0.1225, 0.0817, 0.6868], ["O", "8f", 0.1921, 0.4236, 0.445], ["O", "8f", 0.2234, 0.16, 0.1242]], "relaxed_in": "r²SCAN+rVV10", "starting_structure": "a calculated one from the Materials Project", "before_relaxation": {"space_group": "C2/c", "cell": {"a": 11.215, "b": 10.847, "c": 7.488, "beta": 131.01}, "sites": [["K", "4e", 0, 0.2136, 0.25], ["Yb", "4e", 0, 0.7749, 0.25], ["W", "8f", 0.1947, 0.4967, 0.7015], ["O", "8f", 0.01, 0.3902, 0.961], ["O", "8f", 0.1493, 0.1068, 0.7021], ["O", "8f", 0.1848, 0.4412, 0.4371], ["O", "8f", 0.1944, 0.1422, 0.1247]]}}, "notes_on_the_results": {"notes": ["Relaxed KYbW₂O₈: space group C2/c, 24 atoms in the primitive cell, 12.71 Å³ per atom, 7.71 g/cm³", "Neighbours: K has 12 O at 2.75 to 3.32 Å [2 more O at 3.82 Å]. Yb has 8 O (6 at 2.22 to 2.29 and 2 at 2.67 Å). W has 6 O at 1.79 to 2.26 Å [WO₆ octahedron, uneven bonds, angles 73 to 104°]. O1 has 2 W at 1.96 and 2.09 Å, 1 Yb at 2.23 Å and 1 K at 2.98 Å. O2 has 1 W at 1.79 Å, 1 Yb at 2.22 Å and 2 K at 2.88 and 3.32 Å. O3 has 2 W at 1.79 and 2.26 Å (134° apart) and 2 K at 2.75 and 2.78 Å. O4 has 1 W at 1.82 Å, 2 Yb at 2.29 and 2.67 Å and 1 K at 3.08 Å. The shortest W–W distance is 3.27 Å, Yb–W 3.52 Å, K–W 3.63 Å and K–Yb 3.74 Å.", "DFT ends in this structure both from the starting structure and from a learned potential's guess.", "Formation energy: −2.721 eV per atom, from bcc K (space group Im-3m), fcc Yb (space group Fm-3m), bcc W (space group Im-3m) and O₂ molecules.", "Magnetism: antiferromagnetic, with no net moment. Spins are opposed in all of the Yb–Yb pairs at 4.04 Å. The spins form alternating (110) layers, 2.9 to 3.4 Å apart. The moments within atomic spheres, whose radii are about 0.4 of each atom's shortest bond and so grow with it, are Yb ±0.96 μB.", "This is the lowest state found from 11 collinear starts. On the structure relaxed from parallel spins, rougher runs with fewer k-points give the states these energies in meV per Yb, by the share of Yb–Yb pairs that are opposed: this order (all at 4.04 Å and all at 5.96 Å), −13.8; none at 4.04 Å and half at 5.96 Å, −9.4; half at 4.04 Å and all at 5.96 Å, −9.3; all at 4.04 Å and none at 5.96 Å, −9.2; parallel, 0. With the full k-points, and relaxed only where that promised a gain, this state lies 7.3 meV per Yb below parallel spins. Relaxing this order promised next to no gain, so its structure is the one to which the parallel start relaxed. The list leaves out further states, from −9.0 up.", "Band gap (r²SCAN+rVV10): 1.04 eV, direct, at a point near k = (0.17, 0.06, −0.17). The conduction bands are as low at the zone-boundary point k = (1, 0, −0.5), to within 0.01 eV. Here k is in the reciprocal axes of the conventional cell.", "Band gap in r²SCAN+rVV10, with spin–orbit coupling: 0.83 eV, against 1.04 eV without it.", "Spin moments in μB with the coupling (and without it, on the same k-mesh), given without their signs, and started from the ground state's own along c: Yb 0.88 (0.96). Orbital moments aren't counted.", "In r²SCAN+rVV10 the coupling lowers the formation energy by 0.001 eV per atom, to −2.722."]}, "run_times": {"this_calculation": ["The learned potential PET-MAD, first guess at the structure, which DFT may not use (24 atoms): 14 s on 4 vCPUs (AMD EPYC).", "r²SCAN+rVV10 single point, 22 runs (spin-polarised): from 34 s (24 atoms, 3×3×3 k-mesh) to 9.5 min (48 atoms, 24 k-points, light settings) on 16 vCPUs, summing to 61 min.", "r²SCAN+rVV10 single point (24 atoms, 45 k-points, light settings): 21 s on 4 vCPUs (AMD EPYC).", "r²SCAN+rVV10 relaxation, 6 runs (24 atoms, spin-polarised): from 89 s (3×3×3 k-mesh, 2 steps) to 9.3 min (3×3×3 k-mesh, 14 steps) on 16 vCPUs, summing to 29 min.", "r²SCAN+rVV10 relaxation (24 atoms, 5×5×5 k-mesh, spin-polarised, 9 steps): 11 min on 32 vCPUs (Intel Xeon).", "r²SCAN+rVV10 single point with band energies, 2 runs (24 atoms, 5×5×5 k-mesh, spin-polarised): 3.1 min (bands at 76 k-points) and 3.8 min (bands at 36 k-points) on 16 vCPUs (Intel Xeon).", "r²SCAN+rVV10+SOC single point with band energies, 2 runs (24 atoms, 3×3×3 k-mesh): 5.8 min (bands at 13 k-points) and 22 min (with a search for the band edges over many further k-points) on 16 vCPUs (Intel Xeon).", "Together these used 39 vCPU-hours."]}}